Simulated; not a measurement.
{"formula": "SbP2O6F", "space_group": "C2/c", "property": "relaxed structure and formation energy", "method": {"name": "r²SCAN", "program": "dft", "known_error": "On layered and molecular crystals in our tests, it missed measured formation enthalpies by 0.09 eV per atom on average, and without dispersion forces made volumes 4% too large. Its competing phases and elements may have used any of our builds. Put on one zero, their energies agreed within 0.13 meV per atom in nine of ten, but about one magnetic run in fifty ended in another state."}, "notes": ["The values with spin–orbit coupling rest on a further run, with no atom moved. All the others leave it out.", "The hull is built from a list of measured and predicted phases of these elements, in the same method. Most of those were relaxed by a learned potential and then loosely by DFT, which in a few left the potential's cell as it was.", "A label such as O1 counts that element's sites, in the structure's order.", "Our list of phases has no other structure of this formula, so none was compared.", "The gap in r²SCAN is typically 20 to 30% too narrow, by our tests."], "caution": "Some of these results are doubtful; see the notes after them.", "values": {"formation_energy_eV_per_atom": -2.132, "energy_above_hull_meV_per_atom": 41, "cohesive_energy_eV_per_atom": 4.86, "band_gap_eV": 4.52, "gap_is_direct": false, "least_direct_gap_eV": 4.53, "density_g_per_cm3": 3.23, "volume_Å3_per_atom": 15.37, "magnetic_order": "none", "formation_energy_with_spin_orbit_eV_per_atom": -2.127, "band_gap_with_spin_orbit_eV": 4.45, "least_direct_gap_with_spin_orbit_eV": 4.45, "dimensions_of_bonding": 1, "is_polar": false, "nearest_neighbours_Å": {"P–O": 1.47, "Sb–O": 2.03, "Sb–F": 2.22}, "neighbours": {"Sb": "4 O (2 at 2.03 and 2 at 2.61 Å) and 2 F at 2.22 Å", "P": "4 O at 1.47 to 1.60 Å", "O1": "1 P at 1.52 Å and 1 Sb at 2.03 Å (P–O–Sb 143°)", "O2": "1 P at 1.47 Å and 1 Sb at 2.61 Å (P–O–Sb 140°)", "O3": "2 P at 1.59 and 1.60 Å (130° apart)", "F": "2 Sb at 2.22 Å (162° apart)"}, "lowest_mixture_of_other_formulas": [{"formula": "Sb2P4O13", "space_group": "C2/c", "share_of_atoms": 0.814, "formation_energy_eV_per_atom": -2.09, "structure_is_by_analogy": true}, {"formula": "SbPO2F4", "space_group": "P2_1", "share_of_atoms": 0.114, "formation_energy_eV_per_atom": -2.461, "structure_is_from": "our own calculations"}, {"formula": "POF3", "space_group": "P-3m1", "share_of_atoms": 0.071, "formation_energy_eV_per_atom": -2.649, "structure_is_from": "Alexandria"}], "energy_above_that_mixture_meV_per_atom": 41}, "structure": {"cell": {"a": 13.266, "b": 11.79, "c": 4.379, "beta": 116.12}, "sites": [["Sb", "4e", 0, 0.2394, 0.25], ["P", "8f", 0.2348, 0.0802, 0.5316], ["O", "8f", 0.1121, 0.1094, 0.4162], ["O", "8f", 0.1782, 0.3378, 0.265], ["O", "8f", 0.2485, 0.4583, 0.7903], ["F", "4e", 0, 0.7906, 0.25]], "relaxed_in": "r²SCAN", "before_relaxation": {"source": "a calculated one from the Alexandria database", "space_group": "C2/c", "cell": {"a": 12.349, "b": 12.77, "c": 4.502, "beta": 110.1}, "sites": [["Sb", "4e", 0, 0.2272, 0.25], ["P", "8f", 0.2471, 0.0741, 0.4467], ["O", "8f", 0.1202, 0.1007, 0.3652], ["O", "8f", 0.1648, 0.3464, 0.3896], ["O", "8f", 0.2309, 0.4635, 0.8676], ["F", "4e", 0, 0.7827, 0.25]]}}, "notes_on_the_results": {"notes": ["DFT reaches this structure both by itself and after a learned potential has taken the relaxation's first steps. No distortion of lower symmetry was looked for, except any that an order of spins or orbitals brings, so the crystal may be unstable against one.", "The crystal's relaxation moved far from the starting structure.", "Through its 4 O and 2 F, Sb shares corners with 2 Sb (Sb–F–Sb 162°) and 4 P. Through its 4 O, P shares corners with 2 Sb and 2 P (P–O–P 130°).", "The strongest bonds, judged by their lengths, form chains, and the shortest contact between those is Sb–O at 2.61 Å.", "The formation energy is relative to rhombohedral Sb, black P (measured enthalpies usually start from red P or else from white P, which lies higher), O₂ molecules and F₂ molecules.", "No moments survive from a start with parallel spins.", "The band gap is indirect, from a point near k = (1.18, 0, −0.47) to the zone-boundary point k = (0.5, 0.5, −0.5). The least direct gap lies at a point near k = (0.76, 0, −0.51). Here k is in the reciprocal axes of the conventional cell."]}, "run_times": {"relaxation_and_ground_state": ["The learned potential PET-MAD, first guess at the structure, which DFT may not use (20 atoms): 12 s on 4 vCPUs (AMD EPYC).", "r²SCAN single point, 3 runs (20 atoms): from 9 s (24 k-points) to 26 s (30 k-points, spin-polarised) on 4 vCPUs (AMD EPYC), summing to 60 s.", "r²SCAN relaxation, 4 runs (20 atoms): from 7 s (24 k-points, 5 steps) to 14 s (135 k-points, 2 steps) on 16 vCPUs (AMD EPYC), summing to 40 s.", "r²SCAN single point with band energies, 3 runs (20 atoms, 30 k-points): from 7 s (bands at 34 k-points) to 10 s (bands at 93 k-points) on 16 vCPUs (AMD EPYC), summing to 25 s.", "r²SCAN+SOC single point with band energies (20 atoms, 24 k-points, bands at 14 k-points): 16 s on 16 vCPUs (AMD EPYC).", "Together these used 26 vCPU-minutes."]}}